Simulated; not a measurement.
{"formula": "C6H12Li2O12S2", "space_group": "P-1", "property": "large polarons", "method": {"name": "r²SCAN+rVV10, by Fröhlich's model and Feynman's solution of it, from the band masses, the Born charges and the vibrations at Γ, with the response to a field in r²SCAN", "program": "dft", "known_error": "In our tests on six simple semiconductors and halides, the electrons' coupling lay within 20% of the value that follows from measurements in five (listed by Devreese, arXiv:cond-mat/0004497) and was half of it in CuCl (whose measured phonon we took from memory), and holes, edges of d or f bands and compounds of Pb, Bi or Po weren't tested."}, "notes": ["Masses are in electron masses, at the polar phonons' energy from each band edge, and α is the Fröhlich coupling. The model leaves out short-range forces, which can trap a carrier whatever its α.", "Here k is in the reciprocal vectors of the cell that is given.", "The remaining notes are on the crystal's structure and ground state.", "The gap in r²SCAN+rVV10 is typically 20 to 30% too narrow, by our tests."], "caution": "Some of these results are doubtful; see the notes after them.", "structure": {"cell": {"a": 6.196, "b": 7.092, "c": 8.088, "alpha": 72.7, "beta": 69.34, "gamma": 66.55}, "sites": [["Li", "2i", 0.1975, 0.318, 0.0997], ["H", "2i", 0.0928, 0.0071, 0.3101], ["H", "2i", 0.1787, 0.0953, 0.4203], ["H", "2i", 0.2849, 0.6739, 0.8733], ["H", "2i", 0.3489, 0.6967, 0.0837], ["H", "2i", 0.3609, 0.9042, 0.9478], ["H", "2i", 0.4679, 0.2195, 0.3959], ["C", "2i", 0.3409, 0.3938, 0.6075], ["C", "2i", 0.3581, 0.5504, 0.6691], ["C", "2i", 0.4816, 0.3425, 0.4407], ["O", "2i", 0.1084, 0.5684, 0.2243], ["O", "2i", 0.1454, 0.1112, 0.6552], ["O", "2i", 0.2026, 0.0796, 0.2992], ["O", "2i", 0.1996, 0.1686, 0.9173], ["O", "2i", 0.2183, 0.5919, 0.8348], ["O", "2i", 0.4336, 0.751, 0.9633], ["S", "2i", 0.1301, 0.2664, 0.7476]], "relaxed_in": "r²SCAN+rVV10", "starting_structure": "a measured one from the Crystallography Open Database"}, "values": {"electron_frohlich_coupling": 7.64, "electron_polaron_binding_meV": null, "electron_polaron_mass_m_e": null, "hole_frohlich_coupling": 8.79, "hole_polaron_binding_meV": null, "hole_polaron_mass_m_e": null, "mean_longitudinal_polar_phonon_meV": 73}, "ground_state": {"method": "r²SCAN+rVV10", "program": "dft", "energy_above_hull_meV_per_atom": 104, "magnetic_order": "none"}, "notes_on_the_results": {"notes": ["ε∞ is 2.68 and ε₀ is 4.95, and 1/ε∞ − 1/ε₀, as a mean over directions, is 0.173. The longitudinal polar modes that screen most lie between 26 and 154 meV. One mean stands for them only roughly.", "Electrons, at the zone-boundary point k = (0, 0.5, 0): the conductivity mass is 7.6, and α uses ⟨√m⟩² = 8.8. Summed over the polar modes, α is 7.64, and with a mean phonon of 73 meV the length √(ħ/2mω) is 2.4 Å. The polaron is bound by 662 meV, and its mass is 350. With the band's anisotropy, the coupling is taken to add to the polaron's mass as α = 8.52 would in a round band. By direction and band, the masses run from about 4.4 to 22 or more, so one mass stands for them only roughly. The polaron's binding and mass count as no value, since so strongly coupled a carrier may well trap itself and hop, which a large polaron's model doesn't describe.", "Holes, at the zone-boundary point k = (0.5, 0.5, 0): the conductivity mass is 8.3, and α uses ⟨√m⟩² = 12. Summed over the polar modes, α is 8.79, and with a mean phonon of 73 meV the length √(ħ/2mω) is 2.1 Å. The polaron is bound by 812 meV, and its mass is 1900. With the band's anisotropy, the coupling is taken to add to the polaron's mass as α = 11.47 would in a round band. By direction and band, the masses run from about 3.7 to 41 or more, so one mass stands for them only roughly. The polaron's binding and mass count as no value, since so strongly coupled a carrier may well trap itself and hop, which a large polaron's model doesn't describe.", "The remaining notes are on the crystal's structure and ground state.", "Its volume ends 6% smaller than in the measured structure from which it began. The calculation leaves out thermal and zero-point expansion."]}, "run_times": {"this_property": ["r²SCAN+rVV10 finite-difference Γ-point phonons with their ground state (34 atoms, 48 k-points): 5.5 min on 16 vCPUs (AMD EPYC).", "r²SCAN DFPT permittivity and Born charges with their ground state (34 atoms, 48 k-points, further k-points of its own for the field's response): 30 s on 16 vCPUs (Intel Xeon).", "r²SCAN+rVV10 single point with band energies, 2 runs (34 atoms, 48 k-points, bands at 189 k-points): 15 to 29 s each on 16 vCPUs.", "Together these used 1.8 vCPU-hours."]}}